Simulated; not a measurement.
{"material": "Pm-3m PdCu₃(100) on Fm-3m Ir₂P(100)", "family": "joints between two conductors", "design": {"substrate": "Ir2P", "film": "PdCu3", "fit": 1}, "method": "One abrupt interface between two stoichiometric slabs in vacuum, at 0 K, with the film strained to the substrate. Indices are on the axes of each space group's standard setting. Each crystal was relaxed beforehand in r²SCAN+rVV10 in VASP. The learned potential PET-MAD ranked its faces and endings, and with D3 chose the arrangement, and but for magnetic metals and some other magnets set the film's thinning and inner displacements and each slab's far face, which DFT holds as they are. r²SCAN+rVV10 in our DFT code (PAW, 480 eV, dipole correction) relaxed up to 6 Å on each side of the interface, and the same atoms of each slab alone, for up to three pairs of endings. The values are those of the pair with the highest work of separation less the cost of its two cuts, which is the potential's less what the bare slabs gain in DFT.", "check_against_measurements": {"summary": "The works were compared with published values for 30 pairs. The 6 pairs of solid elements, whose values rest on estimated surface energies, were 0.27 J/m² off (root mean square), but the 24 of a metal on a carbide, nitride or boride, mostly measured as liquid drops and then raised by 28% (the median by which the solid metals' calculated surface energies exceed their liquids' measured surface tensions), were 1.3 J/m² too high on average, and their differences hardly beat predicting none (1.15 against 1.26 J/m²). The work functions of 41 faces, nearly all of elements, were 0.31 eV off, and 0.11 eV too low on average. Works between other compounds, and the distance, are unchecked. About a fifth of the library was added after this comparison: most of its magnets, ordered alloys and semimetals, every crystal of over 24 atoms, and those with Pr, Nd or a noble gas.", "properties": {"work of separation": {"bar": "missed, with an error in a change of 1.18 J/m², against a bar of 0.45 and 1.44 for predicting no change", "least_change_taken_as_resolved": "1.45 J/m²"}, "contact potential": {"bar": "missed, with an error in a change of 0.41 eV, against a bar of 0.30 and 0.82 for predicting no change", "least_change_taken_as_resolved": "0.45 eV"}}}, "warnings": ["Nothing tests how far the two crystals would react in time, or whether this interface could be grown. Other faces, endings or oxygen contents can give very different values."], "substrate": {"formula": "Ir2P", "space_group": "Fm-3m", "lattice_lengths_A": [5.531, 5.531, 5.531], "face": "(100)", "cells_in_the_ending": 1, "outer_planes_before_relaxing": "Ir₂, P at 1.4 Å, Ir₂ at 2.8 Å", "on_the_relaxed_bare_face": "each element's outermost atom lies at a depth of 0.0 Å for Ir and 1.3 Å for P", "bare_work_function_eV": 5.18}, "film": {"formula": "PdCu3", "space_group": "Pm-3m", "lattice_lengths_A": [3.665, 3.665, 3.665], "face": "(100)", "cells_in_the_ending": 1, "outer_planes_before_relaxing": "Cu₂, PdCu at 1.8 Å", "on_the_relaxed_bare_face": "each element's outermost atom lies at a depth of 0.0 Å for Cu and 1.9 Å for Pd", "note": "The lattice lengths are the unstrained crystal's, and the bare levels the strained film's.", "bare_work_function_eV": 4.79}, "fit": "5 cells of PdCu₃(100) on 4 of Ir₂P(100), with [02-1] along [011], in 61.2 Å² and 140 atoms; the film is strained by −4.6% and −4.6% in the plane and +5.2% along its normal", "values": {"work_of_separation_J_per_m2": 4.37, "shortest_distance_across_A": 2.52, "contact_potential_eV": -0.39}, "standard_errors": {}, "definitions": {"work_of_separation_J_per_m2": "The energy to part the interface into two relaxed slabs, with the film still strained.", "shortest_distance_across_A": "The shortest distance between an atom of the substrate and one of the film.", "contact_potential_eV": "The film's work function less the substrate's, on the bare faces that join."}, "search": ["the learned potential PET-MAD, with D3's dispersion, relaxed 32 placings of 4 pairs of endings, and has a work of separation of 4.85 J/m² for this one", "Ir₂P ends, before relaxing and in one cell of its face, in Ir₂, P at 1.4 Å, Ir₂ at 2.8 Å", "PdCu₃ ends, before relaxing and in one cell of its face, in Cu₂, PdCu at 1.8 Å"], "other_endings": ["in the same DFT with PdCu₃ ending in PdCu, Cu₂ at 1.8 Å, which ranks 0.35 J/m² behind: contact potential −0.21 eV and work of separation 4.02 J/m², with a bare work function of 4.97 eV for PdCu₃ and Cu–Ir nearest across (its joined cell's furthest atom, of Ir, moved 0.65 Å)"], "bonding": "shortest distance across 2.52 Å (Cu–Ir, the film's atom first); contacts within 1.17 times their covalent radii and 0.7 Å of both atoms' shortest: Cu–Ir 52.3 per nm² at 2.52–2.96 Å", "structure": {"cell_A": [[7.822, 0.0, 0.0], [0.0, 7.822, 0.0], [0.0, 0.0, 40.96]], "symbols": "P Ir Ir P Ir Ir P Ir Ir P Ir Ir P Ir Ir P Ir Ir P Ir Ir P Ir Ir P Ir Ir P Ir Ir P Ir Ir P Ir Ir P Ir Ir P Ir Ir P Ir Ir P Ir Ir P Ir Ir P Ir Ir P Ir Ir P Ir Ir Pd Cu Cu Cu Pd Cu Cu Cu Pd Cu Cu Cu Pd Cu Cu Cu Pd Cu Cu Cu Pd Cu Cu Cu Pd Cu Cu Cu Pd Cu Cu Cu Pd Cu Cu Cu Pd Cu Cu Cu Pd Cu Cu Cu Pd Cu Cu Cu Pd Cu Cu Cu Pd Cu Cu Cu Pd Cu Cu Cu Pd Cu Cu Cu Pd Cu Cu Cu Pd Cu Cu Cu Pd Cu Cu Cu Pd Cu Cu Cu", "substrate_atoms": 60, "positions_from_the_learned_potential_A": [[1.96, 1.95, 6.65], [3.91, 1.95, 7.9], [1.96, 3.91, 7.9], [0.0, 3.91, 9.28], [1.96, 3.91, 10.66], [0.0, 1.96, 10.67], [1.96, 1.96, 12.04], [-0.0, 1.96, 13.42], [1.96, 3.91, 13.42], [7.82, 3.91, 14.8], [1.93, 3.92, 16.17], [3.91, 1.98, 16.16], [1.95, 1.96, 17.55], [7.82, 1.36, 18.84], [1.34, 3.89, 18.86], [1.96, 5.86, 6.65], [3.91, 5.86, 7.9], [1.96, 7.82, 7.9], [0.0, 7.82, 9.28], [1.96, 7.82, 10.66], [0.0, 5.87, 10.67], [1.96, 5.87, 12.04], [-0.0, 5.87, 13.42], [1.96, -0.0, 13.42], [7.82, 0.0, 14.8], [1.97, 7.82, 16.17], [3.9, 5.85, 16.17], [1.95, 5.87, 17.62], [7.79, 6.47, 18.86], [2.54, 0.03, 18.86], [5.87, 1.95, 6.65], [0.0, 1.95, 7.9], [5.87, 3.91, 7.9], [3.91, 3.91, 9.28], [5.87, 3.91, 10.66], [3.91, 1.96, 10.67], [5.87, 1.96, 12.04], [3.91, 1.96, 13.42], [5.87, 3.91, 13.42], [3.91, 3.91, 14.79], [5.88, 3.91, 16.16], [7.81, 1.94, 16.16], [5.86, 1.96, 17.6], [3.89, 2.55, 18.84], [6.45, 3.93, 18.84], [5.87, 5.86, 6.65], [0.0, 5.86, 7.9], [5.87, 7.82, 7.9], [3.91, 7.82, 9.28], [5.87, 7.82, 10.66], [3.91, 5.87, 10.67], [5.87, 5.87, 12.04], [3.91, 5.87, 13.42], [5.87, -0.0, 13.42], [3.91, 0.0, 14.8], [5.84, 0.01, 16.16], [0.0, 5.89, 16.17], [5.86, 5.87, 17.55], [3.92, 5.28, 18.86], [5.26, 7.81, 18.84], [2.72, 0.4, 34.31], [1.94, 5.87, 34.12], [3.5, 6.66, 32.35], [1.16, 7.44, 32.35], [2.72, 0.4, 30.43], [1.94, 5.88, 30.42], [3.5, 6.66, 28.53], [1.16, 7.44, 28.53], [2.72, 0.4, 26.6], [1.94, 5.88, 26.6], [3.5, 6.66, 24.69], [1.15, 7.44, 24.69], [2.71, 0.42, 22.79], [1.94, 5.87, 22.8], [3.51, 6.67, 20.92], [1.14, 7.45, 20.92], [4.29, 5.09, 34.31], [3.5, 2.74, 34.12], [5.07, 3.53, 32.35], [2.72, 4.31, 32.35], [4.29, 5.09, 30.43], [3.5, 2.75, 30.42], [5.07, 3.53, 28.53], [2.72, 4.31, 28.53], [4.29, 5.09, 26.6], [3.5, 2.75, 26.6], [5.07, 3.53, 24.69], [2.73, 4.31, 24.69], [4.31, 5.11, 22.79], [3.51, 2.75, 22.79], [5.06, 3.54, 20.91], [2.74, 4.29, 20.92], [7.42, 6.65, 34.31], [6.63, 4.31, 34.12], [0.38, 5.09, 32.35], [5.85, 5.87, 32.35], [7.42, 6.66, 30.43], [6.63, 4.31, 30.42], [0.38, 5.09, 28.53], [5.85, 5.88, 28.53], [7.42, 6.66, 26.6], [6.63, 4.31, 26.6], [0.38, 5.08, 24.69], [5.85, 5.87, 24.7], [7.4, 6.64, 22.79], [6.64, 4.3, 22.79], [0.36, 5.08, 20.92], [5.85, 5.87, 20.71], [1.16, 3.53, 34.31], [0.38, 1.18, 34.12], [1.94, 1.96, 32.35], [7.42, 2.75, 32.35], [1.16, 3.53, 30.43], [0.38, 1.18, 30.42], [1.94, 1.96, 28.53], [7.42, 2.75, 28.53], [1.16, 3.53, 26.6], [0.38, 1.18, 26.6], [1.94, 1.96, 24.7], [7.41, 2.74, 24.69], [1.17, 3.51, 22.79], [0.37, 1.18, 22.79], [1.94, 1.96, 20.71], [7.44, 2.76, 20.91], [5.85, 1.96, 34.31], [5.07, 7.44, 34.12], [6.63, 0.4, 32.35], [4.29, 1.18, 32.35], [5.85, 1.96, 30.43], [5.07, 7.44, 30.42], [6.63, 0.4, 28.53], [4.29, 1.18, 28.53], [5.85, 1.96, 26.6], [5.07, 7.44, 26.6], [6.63, 0.4, 24.7], [4.28, 1.19, 24.7], [5.85, 1.96, 22.79], [5.06, 7.44, 22.79], [6.64, 0.38, 20.91], [4.27, 1.16, 20.91]], "relaxed_positions_A": [[1.96, 1.95, 6.65], [3.91, 1.95, 7.9], [1.96, 3.91, 7.9], [0.0, 3.91, 9.28], [1.96, 3.91, 10.66], [0.0, 1.96, 10.67], [1.96, 1.96, 12.04], [0.0, 1.96, 13.42], [1.96, 3.91, 13.42], [7.82, 3.91, 14.78], [1.91, 3.92, 16.18], [3.91, 1.99, 16.17], [1.95, 1.96, 17.49], [7.83, 1.38, 18.86], [1.37, 3.87, 18.88], [1.96, 5.86, 6.65], [3.91, 5.86, 7.9], [1.96, 7.82, 7.9], [0.0, 7.82, 9.28], [1.96, 7.82, 10.66], [0.0, 5.87, 10.67], [1.96, 5.87, 12.04], [0.0, 5.87, 13.42], [1.96, 0.0, 13.42], [7.82, -0.0, 14.78], [1.99, 7.82, 16.18], [3.9, 5.83, 16.18], [1.95, 5.87, 17.57], [7.77, 6.44, 18.88], [2.52, 0.05, 18.88], [5.87, 1.95, 6.65], [0.0, 1.95, 7.9], [5.87, 3.91, 7.9], [3.91, 3.91, 9.28], [5.87, 3.91, 10.66], [3.91, 1.96, 10.67], [5.87, 1.96, 12.04], [3.91, 1.96, 13.42], [5.87, 3.91, 13.42], [3.91, 3.91, 14.78], [5.9, 3.91, 16.17], [7.81, 1.92, 16.17], [5.86, 1.96, 17.54], [3.88, 2.53, 18.86], [6.43, 3.93, 18.86], [5.87, 5.86, 6.65], [0.0, 5.86, 7.9], [5.87, 7.82, 7.9], [3.91, 7.82, 9.28], [5.87, 7.82, 10.66], [3.91, 5.87, 10.67], [5.87, 5.87, 12.04], [3.91, 5.87, 13.42], [5.87, 0.0, 13.42], [3.91, -0.0, 14.78], [5.83, 0.01, 16.17], [0.0, 5.91, 16.18], [5.86, 5.87, 17.49], [3.94, 5.3, 18.88], [5.28, 7.81, 18.86], [2.72, 0.39, 34.42], [1.94, 5.87, 34.23], [3.51, 6.65, 32.46], [1.16, 7.43, 32.46], [2.73, 0.4, 30.54], [1.94, 5.87, 30.53], [3.51, 6.65, 28.64], [1.16, 7.44, 28.64], [2.72, 0.4, 26.71], [1.94, 5.87, 26.71], [3.5, 6.66, 24.78], [1.15, 7.43, 24.78], [2.71, 0.41, 22.86], [1.94, 5.87, 22.84], [3.52, 6.67, 20.95], [1.14, 7.45, 20.95], [4.29, 5.09, 34.42], [3.51, 2.74, 34.23], [5.07, 3.52, 32.46], [2.72, 4.31, 32.46], [4.29, 5.09, 30.54], [3.51, 2.74, 30.53], [5.07, 3.53, 28.64], [2.72, 4.31, 28.64], [4.29, 5.09, 26.71], [3.51, 2.74, 26.71], [5.08, 3.53, 24.78], [2.73, 4.31, 24.78], [4.3, 5.1, 22.86], [3.51, 2.75, 22.85], [5.05, 3.55, 20.95], [2.75, 4.3, 20.95], [7.42, 6.65, 34.42], [6.64, 4.3, 34.23], [0.38, 5.09, 32.46], [5.85, 5.87, 32.46], [7.42, 6.65, 30.54], [6.64, 4.31, 30.53], [0.38, 5.09, 28.64], [5.85, 5.87, 28.64], [7.42, 6.65, 26.71], [6.64, 4.31, 26.71], [0.38, 5.08, 24.78], [5.85, 5.87, 24.78], [7.4, 6.64, 22.86], [6.64, 4.3, 22.85], [0.37, 5.07, 20.95], [5.85, 5.87, 20.78], [1.16, 3.52, 34.42], [0.38, 1.18, 34.23], [1.94, 1.96, 32.46], [7.42, 2.74, 32.46], [1.16, 3.52, 30.54], [0.38, 1.18, 30.53], [1.94, 1.96, 28.64], [7.42, 2.74, 28.64], [1.16, 3.53, 26.71], [0.38, 1.18, 26.71], [1.94, 1.96, 24.78], [7.42, 2.74, 24.78], [1.18, 3.51, 22.86], [0.37, 1.18, 22.85], [1.94, 1.96, 20.78], [7.44, 2.76, 20.95], [5.85, 1.96, 34.42], [5.07, 7.43, 34.23], [6.63, 0.39, 32.46], [4.29, 1.18, 32.46], [5.85, 1.96, 30.54], [5.07, 7.44, 30.53], [6.64, 0.4, 28.64], [4.29, 1.18, 28.64], [5.85, 1.96, 26.71], [5.07, 7.44, 26.71], [6.63, 0.4, 24.78], [4.29, 1.18, 24.78], [5.85, 1.96, 22.84], [5.07, 7.44, 22.85], [6.65, 0.37, 20.95], [4.26, 1.16, 20.95]], "largest_force_eV_per_A": 0.02}, "run_times": ["structure search with the learned potential PET-MAD and D3 (140 atoms): 286 s on 16 vCPUs (AMD EPYC).", "r²SCAN+rVV10 relaxation of a slab in our DFT code, 5 runs (60 to 140 atoms): 61 to 352 s each on 16 vCPUs (Intel Xeon).", "r²SCAN+rVV10 single point of a slab in our DFT code, 5 runs (60 to 140 atoms): 78 to 763 s each on 16 vCPUs (Intel Xeon)."]}